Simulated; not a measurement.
{"formula": "La2AgAuSn2", "space_group": "P3m1", "property": "electric field gradients and quadrupole couplings", "method": {"name": "r²SCAN", "program": "dft", "known_error": "These runs use's own PAW data, which differ from the ground state's."}, "notes": ["The gradients are for atoms at rest. Vzz is the tensor's principal value of largest size. A coupling is the size of eQVzz/h, for the isotope's tabulated quadrupole moment Q (Stone, IAEA, INDC(NDS)-0833, 2021). A site's number counts its element's sites in the structure's order.", "Spin–orbit coupling is left out, which can move the gradients at and beside Au and Sn. In our tests it moved some heavy elements' by next to nothing, and Bi's in Bi₂Se₃ by over half."], "structure": {"cell": {"a": 4.791, "c": 8.016}, "sites": [["La", "1a", 0, 0, 0], ["La", "1a", 0, 0, 0.4965], ["Ag", "1b", "1/3", "2/3", 0.7061], ["Au", "1c", "2/3", "1/3", 0.2026], ["Sn", "1b", "1/3", "2/3", 0.2776], ["Sn", "1c", "2/3", "1/3", 0.7755]], "relaxed_in": "r²SCAN", "starting_structure": "a calculated one from the Open Quantum Materials Database"}, "values": {"sites": {"La1": {"Vzz_1e21_V_per_m2": 0.36, "asymmetry": 0.0, "isotope": "139La", "quadrupole_coupling_size_MHz": 1.79, "highest_NQR_line_MHz": 0.384}, "La2": {"Vzz_1e21_V_per_m2": 0.29, "asymmetry": 0.0, "isotope": "139La", "quadrupole_coupling_size_MHz": 1.46, "highest_NQR_line_MHz": 0.313}, "Ag": {"Vzz_1e21_V_per_m2": 8.2, "asymmetry": 0.0}, "Au": {"Vzz_1e21_V_per_m2": 18.3, "asymmetry": 0.0, "Vzz_axis": "along c", "isotope": "197Au", "quadrupole_coupling_size_MHz": 242, "highest_NQR_line_MHz": 121}, "Sn1": {"Vzz_1e21_V_per_m2": -0.4, "asymmetry": 0.0}, "Sn2": {"Vzz_1e21_V_per_m2": 7.33, "asymmetry": 0.0}}}, "ground_state": {"method": "r²SCAN", "program": "dft", "energy_above_hull_meV_per_atom": 1, "magnetic_order": "none"}, "notes_on_the_results": {"notes": ["By Löwdin's projections in the DFT code, Au's d orbitals hold 9.60 electrons, and dxy + dx²−y² − (dxz + dyz)/2 − dz² is −0.07, with z along the axis of Vzz. These counts move charge from anions to cations, so they compare only between sites with like neighbours, and to about 0.03 electron. A positive imbalance makes Vzz more positive, but uneven p orbitals, which aren't counted, often outweigh it.", "The gradient at Au is less sure than the known error says. Those of linear gold(I) were 11 to 38% too small, and those of square-planar gold(III) up to 1.9 mm/s off, most of all where the measured one is near zero.", "At La1, La2, Ag, Sn1 and Sn2, a coarser mesh of k-points may change the gradient by up to a quarter, or by 0.04 × 10²¹ V/m² where it is small."]}, "run_times": {"this_property": ["r²SCAN single point with electric field gradients (6 atoms, 2,890 k-points): 2.4 min on 4 vCPUs (Intel Xeon).", "r²SCAN single point with electric field gradients on a coarser k-mesh as a check (6 atoms, 1,352 k-points): 34 s on 4 vCPUs (Intel Xeon).", "r²SCAN single point (6 atoms, 648 k-points): 35 s on 4 vCPUs (AMD EPYC).", "Together these used 14 vCPU-minutes."]}}